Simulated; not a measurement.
{"series": "Knocking atoms off bare Ru(0001), then modified (added O: 1 in the cell, or 1.3 per nm²), along the normal", "what_changes": "the kicked atoms", "about": "These values are gathered from the members' own records, and the series may have further members that aren't given here. A pair of members is compared in the methods that have both. The methods disagree on it if two put it in opposite orders, each by more than any stated margin, and it's otherwise too close to tell if one is within that margin. Signs are counted likewise. A percentage is null where the mean size is within the margin. Agreement between methods doesn't show that they're right.", "quantities": [{"quantity": "the least kick that takes it off, in eV", "methods_and_checks": ["Molecular dynamics in r²SCAN in VASP, on few k-points, with each threshold found to within 3%. Where surfaces are compared, each has one site, chosen for its few bonds to the host, and beside a foreign atom if any is. It needn't be the easiest site. A group's atoms all get the same velocity, and the threshold for a recoil of just one of them could be quite different. A sample was searched again in other functionals. Three thresholds in r²SCAN were checked against electron-beam damage. A threshold's largest part is the energy to free an atom, which was checked by 24 elements' cohesive energies, without zero-point or spin–orbit terms. In r²SCAN those are a mean of 0.36 eV (6%) off, and the differences between elements 0.51 eV (25%), of which 94% have the right sign. The three thresholds meet the marks that were set beforehand, but those differences miss theirs, of 20%, so a comparison between elemental solids is rough."], "members": [{"member": "O from atom 60, with 3 bonds to Ru", "r²SCAN": 6.36}, {"member": "Ru from atom 49, with 10 bonds to O and Ru", "note": "It probably has to squeeze past another atom.", "r²SCAN": 9.01}, {"member": "RuO from atom 49, with 11 bonds to Ru", "note": "Ru leaves.", "r²SCAN": 9.8}]}, {"quantity": "the frozen removal energy, in eV", "methods_and_checks": ["In VASP, on few k-points. The energy to take the kicked atoms far away with every atom frozen, theirs and the slab's, as single points on the r²SCAN structure. The slab and the free atoms are each neutral, and each the lowest that a few starting spins led to. The other methods start from r²SCAN's electronic states, and only rVV10 has long-range dispersion. Nothing relaxes, so it's more than a desorption energy. It can't be measured."], "members": [{"member": "O from atom 60, with 3 bonds to Ru", "r²SCAN": 6.18, "r²SCAN+rVV10": 6.3, "PBEsol": 6.89, "RPBE": 5.71}, {"member": "Ru from atom 49, with 10 bonds to O and Ru", "r²SCAN": 8.38, "r²SCAN+rVV10": 8.81, "PBEsol": 10.05, "RPBE": 7.64}, {"member": "RuO from atom 49, with 11 bonds to Ru", "r²SCAN": 9.95, "r²SCAN+rVV10": 10.46, "PBEsol": 11.29, "RPBE": 8.58}], "agreement": {"margin": 0.1, "all methods": {"on_each_member's_sign": {"agree": 3, "disagree": 0}, "on_each_pair's_order": {"agree": 3, "disagree": 0}}, "r²SCAN+rVV10 against r²SCAN": {"on_each_member's_sign": {"agree": 3, "disagree": 0}, "on_each_pair's_order": {"agree": 3, "disagree": 0}, "mean_difference": 0.353, "mean_absolute_difference_as_percent_of_the_mean_size": 4.3, "mean_absolute_difference_in_changes_between_members_as_percent_of_their_mean_size": 10.3}, "PBEsol against r²SCAN": {"on_each_member's_sign": {"agree": 3, "disagree": 0}, "on_each_pair's_order": {"agree": 3, "disagree": 0}, "mean_difference": 1.24, "mean_absolute_difference_as_percent_of_the_mean_size": 15.2, "mean_absolute_difference_in_changes_between_members_as_percent_of_their_mean_size": 25.5}, "RPBE against r²SCAN": {"on_each_member's_sign": {"agree": 3, "disagree": 0}, "on_each_pair's_order": {"agree": 3, "disagree": 0}, "mean_difference": -0.86, "mean_absolute_difference_as_percent_of_the_mean_size": 10.5, "mean_absolute_difference_in_changes_between_members_as_percent_of_their_mean_size": 23.9}}}]}